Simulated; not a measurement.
{"formula": "Na5Ni6O12", "space_group": "P1", "property": "magnetic ground state among collinear orders", "method": {"name": "r²SCAN+U (U = 2.4 eV on Ni)", "program": "dft", "known_error": "On oxides and halides with a U in our tests, it told rightly whether a magnet has a net moment or is an antiferromagnet in 158 of 184, missed measured ordered moments by 0.3 μB on average, and gave an order to 10 of 11 that really have none. Its competing phases and elements may have used any of our builds. Put on one zero, their energies agreed within 0.13 meV per atom in nine of ten, but about one magnetic run in fifty ended in another state."}, "notes": ["The moments are spins alone, and a site's is that within a sphere whose radius is about 0.4 of its atom's shortest bond.", "A label such as Ni6 counts that element's sites, in the structure's order.", "In our tests on oxides, the gap in r²SCAN with a U missed measured ones by 0.5 eV on average, and was about as often too wide as too narrow.", "With a U, an order of the d orbitals can distort a crystal far more than it really does."], "caution": "Some of these results are doubtful; see the notes after them.", "structure": {"cell": {"a": 5.923, "b": 6.798, "c": 6.841, "alpha": 66.57, "beta": 76.77, "gamma": 67.31}, "sites": [["Na", "1a", 0, 0, 0], ["Na", "1a", 0.1563, 0.3671, 0.6409], ["Na", "1a", 0.4793, 0.9951, 0.0057], ["Na", "1a", 0.6411, 0.3533, 0.6554], ["Na", "1a", 0.8154, 0.6822, 0.3248], ["Ni", "1a", 0.07, 0.1764, 0.325], ["Ni", "1a", 0.237, 0.5104, 0.994], ["Ni", "1a", 0.397, 0.8473, 0.6601], ["Ni", "1a", 0.5673, 0.181, 0.3275], ["Ni", "1a", 0.7392, 0.5093, 0.9914], ["Ni", "1a", 0.9014, 0.8466, 0.6584], ["O", "1a", 0.0268, 0.0782, 0.6264], ["O", "1a", 0.1098, 0.2804, 0.0232], ["O", "1a", 0.1984, 0.4, 0.2942], ["O", "1a", 0.2679, 0.6228, 0.6943], ["O", "1a", 0.3742, 0.7312, 0.9618], ["O", "1a", 0.4021, 0.9743, 0.3549], ["O", "1a", 0.5272, 0.0754, 0.6287], ["O", "1a", 0.611, 0.2803, 0.0261], ["O", "1a", 0.743, 0.382, 0.2977], ["O", "1a", 0.7678, 0.6225, 0.6847], ["O", "1a", 0.8651, 0.7368, 0.9624], ["O", "1a", 0.9311, 0.9561, 0.3584]], "relaxed_in": "r²SCAN+U (U = 2.4 eV on Ni)", "starting_structure": "a calculated one from the Materials Project"}, "values": {"magnetic_order": "antiferromagnetic", "kind_of_order_is_decided_in_this_method": null, "net_moment_μB_per_formula_unit": 0.0, "site_moments_μB": {"Ni6": [0.97, -0.97], "Ni5": [0.99, -0.99], "Ni4": [0.97, -0.97], "Ni2": [0.98, -0.98], "Ni3": [0.99, -0.99], "O11": [0.17, -0.17], "O10": [0.15, -0.15], "O12": [0.13, -0.13], "O9": [0.03, -0.03], "O1": [0.11, -0.11], "O8": [0.18, -0.18], "O2": [0.1, -0.1], "O7": [0.17, -0.17], "O3": [0.11, -0.11], "O6": [0.04, -0.04], "O4": [0.2, -0.2], "O5": [0.18, -0.18]}, "list_of_orders_from_another_structure_or_filling": [{"order": "parallel spins", "energy_meV_per_magnetic_atom": 0}, {"order": "spins opposed in none of the Ni–Ni pairs at 2.81 Å, none at 2.96 Å and all at 5.51 Å", "energy_meV_per_magnetic_atom": 1.5}, {"order": "spins opposed in 1/3 of the Ni–Ni pairs at 2.81 Å, 1/3 at 2.96 Å and half at 5.51 Å", "energy_meV_per_magnetic_atom": 3.6}, {"order": "spins opposed in 1/3 of the Ni–Ni pairs at 2.81 Å, 1/3 at 2.96 Å and 1/6 at 5.51 Å", "energy_meV_per_magnetic_atom": 3.9}, {"order": "spins opposed in all of the Ni–Ni pairs at 2.81 Å, half at 2.96 Å and 1/3 at 5.51 Å", "energy_meV_per_magnetic_atom": 5.4}]}, "ground_state": {"method": "r²SCAN+U", "program": "dft", "energy_above_hull_meV_per_atom": 5}, "notes_on_the_results": {"notes": ["By their coarse meshes of k-points, the list's energies can be several meV off.", "The runs in the list of orders had another structure, spin state or filling of the orbitals than the ground state, so their energies don't measure the coupling of its spins.", "The crystal's relaxation began in space group P-1 with 23 atoms in the primitive cell, and didn't keep that symmetry.", "Spins are parallel out to 2.82 Å, and opposed in all of the Ni3–Ni6 pairs at 2.94 Å and in all of the Ni2–Ni4 pairs at 2.94 Å. The spins form alternating (2 −1 0) layers, 2.2 Å apart.", "This is the lowest state found from 45 collinear starts. The list's distances and energies, per magnetic atom, are from rougher runs with fewer k-points, on the structure to which parallel spins first relaxed. The order that ends lowest has none at 2.81 Å, all at 2.96 Å and all at 5.51 Å opposed. With the two compared states relaxed and with the full k-points, this state lies 2.9 meV per magnetic atom below parallel spins. The list leaves out further states. The atoms that count as magnetic here are 5/6 of the Ni.", "Parallel spins end 31 meV per magnetic atom lower from a later start than from their first one, which may come from another structure, other moments or another filling of the orbitals.", "The electrons with a U may settle in several states, and this is the lowest that a search found in this cell. The orbitals with a U have less symmetry than the starting structure, and the atoms were free to follow."]}}